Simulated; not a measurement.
{"formula": "Sc8Cu2Zn", "space_group": "C2/m", "property": "relaxed structure and formation energy", "method": {"name": "r²SCAN", "program": "dft", "known_error": "On alloys and other crystals with few anions or none in our tests, it missed measured formation enthalpies by 0.05 eV per atom and volumes by 1.5% on average. Its competing phases and elements may have used any of our builds. Put on one zero, their energies agreed within 0.13 meV per atom in nine of ten, but about one magnetic run in fifty ended in another state."}, "notes": ["A learned potential took the relaxation's first steps, and DFT finished it. No distortion of lower symmetry was looked for, except any that an order of spins or orbitals brings, so the crystal may be unstable against one.", "The hull is built from a list of measured and predicted phases of these elements, in the same method. Most of those were relaxed by a learned potential and then loosely by DFT, which in a few left the potential's cell as it was.", "In our tests the cohesive energies of 22 transition metals missed by 0.4 eV per atom on average, and a compound carries its elements' errors in proportion.", "The states at the Fermi level are averaged over about 0.1 eV.", "A label such as Sc1 counts that element's sites, in the structure's order.", "The formation energy is relative to hcp Sc (ferromagnetic in r²SCAN, unlike the real metal; the moments lower that metal by about 40 meV per Sc atom), fcc Cu and hcp Zn.", "Our list of phases has no other structure of this formula, so none was compared."], "caution": "Some of these results are doubtful; see the notes after them.", "values": {"formation_energy_eV_per_atom": -0.104, "energy_above_hull_meV_per_atom": 89, "cohesive_energy_eV_per_atom": 3.87, "band_gap_eV": 0.0, "states_at_fermi_level_per_eV_per_atom": 0.82, "unenhanced_sommerfeld_coefficient_mJ_per_K2_per_mol_of_atoms": 1.94, "density_g_per_cm3": 3.98, "volume_Å3_per_atom": 20.95, "magnetic_order": "ferromagnetic", "kind_of_order_is_decided_in_this_method": false, "net_moment_μB_per_formula_unit": 1.38, "dimensions_of_bonding": 3, "is_polar": false, "nearest_neighbours_Å": {"Cu–Cu": 2.64, "Sc–Cu": 2.71, "Sc–Zn": 2.84}, "neighbours": {"Sc1": "3 Cu (1 at 2.71 and 2 at 2.81 Å) and 9 Sc at 3.06 to 3.31 Å [anticuboctahedron]", "Sc2": "2 Cu at 2.79 Å and 10 Sc at 3.06 to 3.32 Å [anticuboctahedron]", "Sc3": "2 Zn at 2.84 Å, 2 Cu at 3.04 Å and 9 Sc at 3.08 to 3.37 Å", "Sc4": "2 Zn at 2.87 Å (70° apart) and 10 Sc at 3.23 to 3.37 Å", "Cu": "4 Cu (2 at 2.64 and 2 at 3.28 Å) and 7 Sc at 2.71 to 3.04 Å", "Zn": "8 Sc (4 at 2.84 and 4 at 2.87 Å) and 2 Zn at 3.28 Å"}, "lowest_mixture_of_other_formulas": [{"formula": "Sc2Cu", "space_group": "Pnma", "share_of_atoms": 0.545, "formation_energy_eV_per_atom": -0.205, "structure_is_by_analogy": true}, {"formula": "Sc2Zn", "space_group": "Pnma", "share_of_atoms": 0.273, "formation_energy_eV_per_atom": -0.295, "structure_is_from": "OQMD"}, {"formula": "Sc", "share_of_atoms": 0.182}], "energy_above_that_mixture_meV_per_atom": 89}, "structure": {"cell": {"a": 17.587, "b": 3.276, "c": 8.216, "beta": 103.23}, "sites": [["Sc", "4i", 0.1186, 0, 0.4781], ["Sc", "4i", 0.1952, 0, 0.8528], ["Sc", "4i", 0.3704, 0, 0.8554], ["Sc", "4i", 0.4663, 0, 0.2613], ["Cu", "4i", 0.2544, 0, 0.3763], ["Zn", "2a", 0, 0, 0]], "relaxed_in": "r²SCAN", "before_relaxation": {"source": "a calculated one from the Alexandria database", "space_group": "C2/m", "cell": {"a": 17.579, "b": 3.302, "c": 8.192, "beta": 103.51}, "sites": [["Sc", "4i", 0.1171, 0, 0.4778], ["Sc", "4i", 0.1934, 0, 0.8577], ["Sc", "4i", 0.3699, 0, 0.8499], ["Sc", "4i", 0.4659, 0, 0.2643], ["Cu", "4i", 0.2543, 0, 0.373], ["Zn", "2a", 0, 0, 0]]}}, "notes_on_the_results": {"notes": ["The magnetic order is undecided, since the lowest states are too close to rank with confidence. DFT often gives a metal weak moments that the real one lacks, so this one's may not be real."]}, "run_times": {"relaxation_and_ground_state": ["The learned potential PET-MAD, first guess at the structure, which DFT may not use (11 atoms): 13 s on 4 vCPUs (AMD EPYC).", "r²SCAN single point, 2 runs (11 atoms): 17 s (192 k-points, light settings) and 30 s (60 k-points, spin-polarised) on 4 vCPUs (AMD EPYC).", "r²SCAN single point, 29 runs (spin-polarised): from 13 s (11 atoms, 192 k-points, light settings) to 1.9 min (22 atoms, 96 k-points, light settings) on 16 vCPUs (AMD EPYC), summing to 27 min.", "r²SCAN relaxation, 2 runs (spin-polarised): 37 s (11 atoms, 192 k-points, 5 steps) and 1.7 min (22 atoms, 225 k-points, 4 steps) on 16 vCPUs (AMD EPYC).", "r²SCAN single point with band energies (11 atoms, 450 k-points, bands at 320 k-points, spin-polarised): 60 s on 16 vCPUs (AMD EPYC).", "Together these used 8.0 vCPU-hours."]}}